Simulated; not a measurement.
{"formula": "Mg2AlB6", "space_group": "Pbam", "property": "Bader charges", "method": {"name": "r²SCAN, with Bader's analysis of the density", "program": "our DFT code", "known_error": "In our tests on over 100 crystals, our DFT code's and VASP's mean charges of an element differed by 0.01 e in the median, and by about 0.3 e at most, in perchlorates, where our DFT code's match a calculation with all the electrons."}, "notes": ["Sites are numbered by element in the order of the structure's list, and are given only where an element's atoms differ by 0.05 e or more.", "A Bader charge is not an oxidation state: in a salt it's usually smaller, and in an alloy it also counts how the atoms share the space.", "Our own script averages the atoms' charges, and gives any maximum of the density on a bond between two like atoms of a non-metal or metalloid to those atoms.", "Electrons between the atoms, as in an electride, count as an atom's unless the density has a maximum there."], "values": {"mean_charges_e": {"Mg": 1.69, "Al": 2.29, "B": -0.95}, "charges_of_unlike_sites_e": {"B1": -1.03, "B2": -0.87, "B3": -0.75, "B4": -0.95, "B5": -0.96, "B6": -1.11}, "mean_basin_volumes_Å3": {"Mg": 5.0, "Al": 4.3, "B": 11.6}}, "structure": {"cell": {"a": 8.918, "b": 11.181, "c": 3.368}, "sites": [["Mg", "4g", 0.0546, 0.1241, 0], ["Mg", "4g", 0.183, 0.4143, 0], ["Al", "4g", 0.1399, 0.6792, 0], ["B", "4h", 0.0218, 0.2874, 0.5], ["B", "4h", 0.0525, 0.5639, 0.5], ["B", "4h", 0.1005, 0.9723, 0.5], ["B", "4h", 0.13, 0.8192, 0.5], ["B", "4h", 0.2035, 0.2383, 0.5], ["B", "4h", 0.2454, 0.0779, 0.5]], "relaxed_in": "r²SCAN", "starting_structure": "a calculated one from the Open Quantum Materials Database"}, "ground_state": {"method": "r²SCAN", "program": "our DFT code", "energy_above_hull_meV_per_atom": 14, "magnetic_order": "none"}, "run_times": {"this_property": ["Our DFT code, r²SCAN single point with Bader charges (36 atoms, 264 k-points): 31 s on 16 vCPUs (AMD EPYC)."]}}